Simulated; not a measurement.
{"formula": "Sc11Ru4", "space_group": "Fm-3m", "property": "shifts of the vibrations at Γ with pressure", "method": {"name": "harmonic modes at Γ, from force constants by perturbation theory in r²SCAN, in cells with 2% less and more volume, with the shape and atoms relaxed", "program": "The DFT code, with our own scripts for the modes and their slopes", "known_error": "In our only test on a metal, Sb, the slope was nearly twice the measured one, while in 14 insulators without moments, half of 62 measured slopes, all under 10 cm⁻¹ per GPa, were met within 0.4."}, "notes": ["A Grüneisen parameter is −d ln ν/d ln V, and a slope is that times the frequency over the bulk modulus, both at zero pressure and 0 K.", "In our tests, two codes' Grüneisen parameters differed by up to 0.15 for lines above 170 cm⁻¹, and mostly by up to 0.4 for those from 90 to 150, and none under 90 was compared. For a line near 90 cm⁻¹ that pressure softens fast, they were −5.9 and −4.4.", "In our tests on 20 non-magnetic metals in r²SCAN, 1.5 times the k-points along each axis changed the highest line's Grüneisen parameter by 3% or less in 18, and by 10 and 14% in the other two.", "The k-points can move a metal's low modes far: in our tests a denser mesh raised one by half in one metal, and made a large imaginary one real in another."], "caution": "Some of these results are doubtful; see the notes after them.", "structure": {"cell": {"a": 13.336}, "sites": [["Sc", "24e", 0.1974, 0, 0], ["Sc", "32f", 0.156, 0.156, 0.156], ["Sc", "32f", 0.3835, 0.3835, 0.3835], ["Ru", "4a", 0, 0, 0], ["Ru", "4b", 0.5, 0.5, 0.5], ["Ru", "24d", 0, 0.25, 0.25]], "relaxed_in": "r²SCAN", "starting_structure": "a calculated one from the Materials Project"}, "values": {"highest_mode_slope_cm-1_per_GPa": 3.1, "highest_mode_gruneisen_parameter": 1.05, "least_gruneisen_parameter_of_modes_from_50_cm-1": 0.69, "modes": [{"frequency_cm-1": 60, "symmetry": "T2u", "allowed_in": "neither Raman nor infrared", "gruneisen_parameter": 3.0, "slope_cm-1_per_GPa": 1.9, "kinetic_energy_and_motion": "Ru 73%, Sc 27%"}, {"frequency_cm-1": 68, "symmetry": "T2u", "allowed_in": "neither Raman nor infrared", "gruneisen_parameter": 3.2, "slope_cm-1_per_GPa": 2.2, "kinetic_energy_and_motion": "Ru 95%"}, {"frequency_cm-1": 76, "symmetry": "T2g", "allowed_in": "Raman", "gruneisen_parameter": 1.4, "slope_cm-1_per_GPa": 1.1, "kinetic_energy_and_motion": "Sc 100%"}, {"frequency_cm-1": 85, "symmetry": "T1u", "allowed_in": "infrared", "gruneisen_parameter": 2.0, "slope_cm-1_per_GPa": 1.8, "kinetic_energy_and_motion": "Ru 54%, Sc 46%"}, {"frequency_cm-1": 93, "symmetry": "Eu", "allowed_in": "neither Raman nor infrared", "gruneisen_parameter": 2.2, "slope_cm-1_per_GPa": 2.2, "kinetic_energy_and_motion": "Ru 65%, Sc 35%"}, {"frequency_cm-1": 104, "symmetry": "T1g", "allowed_in": "neither Raman nor infrared", "gruneisen_parameter": 2.1, "slope_cm-1_per_GPa": 2.3, "kinetic_energy_and_motion": "Sc 100%"}, {"frequency_cm-1": 105, "symmetry": "T1u", "allowed_in": "infrared", "gruneisen_parameter": 1.4, "slope_cm-1_per_GPa": 1.5, "kinetic_energy_and_motion": "Ru 62%, Sc 38%"}, {"frequency_cm-1": 114, "symmetry": "Eg", "allowed_in": "Raman", "gruneisen_parameter": 1.2, "slope_cm-1_per_GPa": 1.4, "kinetic_energy_and_motion": "Sc 100%"}, {"frequency_cm-1": 118, "symmetry": "T1u", "allowed_in": "infrared", "gruneisen_parameter": 1.6, "slope_cm-1_per_GPa": 2.0, "kinetic_energy_and_motion": "Ru 78%, Sc 22%"}, {"frequency_cm-1": 129, "symmetry": "T1g", "allowed_in": "neither Raman nor infrared", "gruneisen_parameter": 0.9, "slope_cm-1_per_GPa": 1.2, "kinetic_energy_and_motion": "Sc 100%"}, {"frequency_cm-1": 130, "symmetry": "T2g", "allowed_in": "Raman", "gruneisen_parameter": 1.5, "slope_cm-1_per_GPa": 2.0, "kinetic_energy_and_motion": "Sc 100%"}, {"frequency_cm-1": 131, "symmetry": "Eu", "allowed_in": "neither Raman nor infrared", "gruneisen_parameter": 1.2, "slope_cm-1_per_GPa": 1.6, "kinetic_energy_and_motion": "Sc 70%, Ru 30%"}, {"frequency_cm-1": 137, "symmetry": "T1u", "allowed_in": "infrared", "gruneisen_parameter": 1.7, "slope_cm-1_per_GPa": 2.5, "kinetic_energy_and_motion": "Ru 76%, Sc 24%"}, {"frequency_cm-1": 150, "symmetry": "T1u", "allowed_in": "infrared", "gruneisen_parameter": 0.9, "slope_cm-1_per_GPa": 1.4, "kinetic_energy_and_motion": "Ru 70%, Sc 30%"}, {"frequency_cm-1": 161, "symmetry": "A2u", "allowed_in": "neither Raman nor infrared", "gruneisen_parameter": 1.5, "slope_cm-1_per_GPa": 2.5, "kinetic_energy_and_motion": "Ru 97%"}, {"frequency_cm-1": 162, "symmetry": "T2u", "allowed_in": "neither Raman nor infrared", "gruneisen_parameter": 1.2, "slope_cm-1_per_GPa": 2.0, "kinetic_energy_and_motion": "Sc 75%, Ru 25%"}, {"frequency_cm-1": 176, "symmetry": "A1g", "allowed_in": "Raman", "gruneisen_parameter": 0.79, "slope_cm-1_per_GPa": 1.4, "kinetic_energy_and_motion": "Sc 100%"}, {"frequency_cm-1": 178, "symmetry": "T1u", "allowed_in": "infrared", "gruneisen_parameter": 1.08, "slope_cm-1_per_GPa": 2.0, "kinetic_energy_and_motion": "Ru 57%, Sc 43%"}, {"frequency_cm-1": 181, "symmetry": "A2u", "allowed_in": "neither Raman nor infrared", "gruneisen_parameter": 0.69, "slope_cm-1_per_GPa": 1.3, "kinetic_energy_and_motion": "Sc 99%"}, {"frequency_cm-1": 199, "symmetry": "T2u", "allowed_in": "neither Raman nor infrared", "gruneisen_parameter": 1.38, "slope_cm-1_per_GPa": 2.8, "kinetic_energy_and_motion": "Sc 94%"}, {"frequency_cm-1": 202, "symmetry": "T1u", "allowed_in": "infrared", "gruneisen_parameter": 1.52, "slope_cm-1_per_GPa": 3.2, "kinetic_energy_and_motion": "Sc 85%"}, {"frequency_cm-1": 208, "symmetry": "Eg", "allowed_in": "Raman", "gruneisen_parameter": 1.49, "slope_cm-1_per_GPa": 3.2, "kinetic_energy_and_motion": "Sc 100%"}, {"frequency_cm-1": 212, "symmetry": "T2g", "allowed_in": "Raman", "gruneisen_parameter": 1.01, "slope_cm-1_per_GPa": 2.2, "kinetic_energy_and_motion": "Sc 100%"}, {"frequency_cm-1": 218, "symmetry": "Eu", "allowed_in": "neither Raman nor infrared", "gruneisen_parameter": 1.88, "slope_cm-1_per_GPa": 4.2, "kinetic_energy_and_motion": "Sc 95%"}, {"frequency_cm-1": 224, "symmetry": "A1g", "allowed_in": "Raman", "gruneisen_parameter": 1.41, "slope_cm-1_per_GPa": 3.2, "kinetic_energy_and_motion": "Sc 100%"}, {"frequency_cm-1": 234, "symmetry": "T2g", "allowed_in": "Raman", "gruneisen_parameter": 1.19, "slope_cm-1_per_GPa": 2.9, "kinetic_energy_and_motion": "Sc 100%"}, {"frequency_cm-1": 237, "symmetry": "T1u", "allowed_in": "infrared", "gruneisen_parameter": 1.32, "slope_cm-1_per_GPa": 3.2, "kinetic_energy_and_motion": "Sc 71%, Ru 29%"}, {"frequency_cm-1": 241, "symmetry": "A2u", "allowed_in": "neither Raman nor infrared", "gruneisen_parameter": 0.89, "slope_cm-1_per_GPa": 2.2, "kinetic_energy_and_motion": "Sc 98%"}, {"frequency_cm-1": 247, "symmetry": "T1g", "allowed_in": "neither Raman nor infrared", "gruneisen_parameter": 1.25, "slope_cm-1_per_GPa": 3.2, "kinetic_energy_and_motion": "Sc 100%"}, {"frequency_cm-1": 247, "symmetry": "T1u", "allowed_in": "infrared", "gruneisen_parameter": 0.86, "slope_cm-1_per_GPa": 2.2, "kinetic_energy_and_motion": "Sc 92%"}, {"frequency_cm-1": 259, "symmetry": "Eg", "allowed_in": "Raman", "gruneisen_parameter": 1.46, "slope_cm-1_per_GPa": 3.9, "kinetic_energy_and_motion": "Sc 100%"}, {"frequency_cm-1": 264, "symmetry": "T2g", "allowed_in": "Raman", "gruneisen_parameter": 1.16, "slope_cm-1_per_GPa": 3.1, "kinetic_energy_and_motion": "Sc 100%"}, {"frequency_cm-1": 267, "symmetry": "T2u", "allowed_in": "neither Raman nor infrared", "gruneisen_parameter": 1.37, "slope_cm-1_per_GPa": 3.8, "kinetic_energy_and_motion": "Sc 99%"}, {"frequency_cm-1": 271, "symmetry": "T1u", "allowed_in": "infrared", "gruneisen_parameter": 1.37, "slope_cm-1_per_GPa": 3.8, "kinetic_energy_and_motion": "Sc 93%"}, {"frequency_cm-1": 284, "symmetry": "A1g", "allowed_in": "Raman", "gruneisen_parameter": 1.05, "slope_cm-1_per_GPa": 3.1, "kinetic_energy_and_motion": "Sc 100%"}], "bulk_modulus_GPa": 97}, "ground_state": {"method": "r²SCAN", "program": "dft", "energy_above_hull_meV_per_atom": 0, "magnetic_order": "none"}, "notes_on_the_results": {"notes": ["If it's really a metal, free electrons largely hide the infrared lines.", "A separate calculation of its harmonic spectrum, by frozen waves, found no imaginary mode at its own wavevectors."]}, "run_times": {"this_property": ["r²SCAN relaxation in a fixed cell, 3 runs (30 atoms, 6×6×6 k-mesh): from 20 s (3 steps) to 63 s (4 steps) on 16 vCPUs, summing to 2.0 min.", "r²SCAN DFPT Γ-point phonons with their ground state, 3 runs (30 atoms, 6×6×6 k-mesh): 75 to 92 min each on 32 vCPUs, summing to 4.3 h.", "Together these used 137 vCPU-hours."]}}